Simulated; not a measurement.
{"formula": "Sr3Sc2TeO9", "space_group": "P-3m1", "property": "Seebeck coefficient against doping and temperature", "of": {"carriers": "electrons"}, "method": {"name": "Boltzmann equation at a constant relaxation time, on r²SCAN's bands with spin–orbit coupling", "program": "The DFT code and BoltzTraP2 26.3.1", "known_error": "In our only tests with gaps over 1 eV in r²SCAN, on three oxides and TiCoSb, whose gaps reach 2.2 eV, it fell short of all 14 measured coefficients, typically by a third."}, "notes": ["BoltzTraP2 interpolated the bands from 69 k-points that symmetry leaves distinct, and misses further points near the edges by about 2 meV.", "Each mass is that of one parabolic band with as many electrons and the same conductivity or Seebeck coefficient.", "The values without an axis are for grains of all orientations side by side.", "While one sign of carrier conducts, the coefficient depends on how the relaxation time changes with energy, and not on its length. The second set of values has scattering in proportion to the density of states, which in doped crystals missed measurements by more, nearly always falling short, and sometimes had the wrong sign.", "The highest power factor is sought among the dopings of 10¹⁷ to 10²¹ per cm³ that give the coefficient the carriers' own sign, and leave the Fermi level within 0.5 eV of the gap.", "Doping only moves the Fermi level in the static crystal's bands, which is crude at 10²¹ per cm³. Phonon drag and polarons are left out, and whether the crystal can be so doped or so heated isn't calculated.", "The remaining notes are on the crystal's structure and ground state.", "The gap in r²SCAN is typically 20 to 30% too narrow, by our tests."], "structure": {"cell": {"a": 5.71, "c": 7.01}, "sites": [["Sr", "1a", 0, 0, 0], ["Sr", "2d", "1/3", "2/3", 0.3109], ["Sc", "2d", "1/3", "2/3", 0.8385], ["Te", "1b", 0, 0, 0.5], ["O", "3e", 0.5, 0, 0], ["O", "6i", 0.1582, 0.8418, 0.6572]], "relaxed_in": "r²SCAN", "starting_structure": "a guess, made by putting other elements into another crystal's structure, and relaxing or resizing it with learned potentials"}, "values": {"net_doping_per_cm3": [1e+18, 1e+19, 1e+20, 1e+21], "seebeck_coefficient_microvolt_per_K": {"300 K": [-567, -376, -226, -113], "600 K": [-727, -529, -335, -154], "900 K": [-764, -566, -368, -170]}, "seebeck_coefficient_with_scattering_by_density_of_states_microvolt_per_K": {"300 K": [-420, -226, -62, 2], "600 K": [-581, -384, -192, -42], "900 K": [-661, -462, -266, -87]}, "seebeck_coefficient_by_axis_microvolt_per_K": {"a": {"300 K": [-564, -373, -223, -112], "600 K": [-725, -527, -333, -152], "900 K": [-763, -565, -367, -169]}, "c": {"300 K": [-574, -383, -232, -115], "600 K": [-731, -533, -338, -156], "900 K": [-766, -568, -370, -172]}}, "conductivity_over_relaxation_time_1e18_per_ohm_m_s": {"300 K": [0.025, 0.25, 2.2, 15], "600 K": [0.013, 0.13, 1.3, 10], "900 K": [0.0089, 0.089, 0.87, 7.5]}, "conductivity_over_relaxation_time_by_axis_1e18_per_ohm_m_s": {"a": {"300 K": [0.026, 0.25, 2.2, 15], "600 K": [0.013, 0.13, 1.3, 10], "900 K": [0.0088, 0.088, 0.86, 7.4]}, "c": {"300 K": [0.024, 0.24, 2.1, 15], "600 K": [0.013, 0.13, 1.3, 11], "900 K": [0.009, 0.09, 0.89, 7.7]}}, "fermi_level_above_the_conduction_band_bottom_eV": {"300 K": [-0.09, -0.03, 0.04, 0.13], "600 K": [-0.29, -0.17, -0.05, 0.09], "900 K": [-0.51, -0.33, -0.15, 0.04]}, "conductivity_mass_in_electron_masses": {"300 K": [1.1, 1.1, 1.3, 1.9], "600 K": [2.1, 2.1, 2.2, 2.7], "900 K": [3.2, 3.2, 3.2, 3.8]}, "seebeck_mass_in_electron_masses": {"300 K": [1.8, 1.9, 2.6, 4.2], "600 K": [3.0, 3.1, 3.1, 3.2], "900 K": [2.7, 2.7, 2.7, 2.5]}, "highest_power_factor_over_relaxation_time_1e10_W_per_m_K2_s": {"300 K": 20, "600 K": 25, "900 K": 22}, "doping_at_that_power_factor_per_cm3": {"300 K": 7e+20, "600 K": 7e+20, "900 K": 7e+20}, "seebeck_coefficient_at_that_power_factor_microvolt_per_K": {"300 K": -130, "600 K": -184, "900 K": -197}, "gap_of_these_bands_eV": 4.13}, "ground_state": {"method": "r²SCAN", "program": "dft", "energy_above_hull_meV_per_atom": 0, "magnetic_order": "none"}, "notes_on_the_results": {"notes": ["The bands have a gap of 4.13 eV, against a gap of 4.13 eV without spin–orbit coupling.", "Within 0.3 eV of their bottom, the conduction bands have minima at Γ (one valley), at K (2 valleys, 0.06 eV higher) and at a point near k = (0, 0.31, 0.32) (6 valleys, 0.10 eV higher). Here k is in the reciprocal axes of the conventional cell. Valleys with a barrier of under 15 meV between them count as one."]}, "run_times": {"this_property": ["r²SCAN+SOC single point with band energies, 2 runs (15 atoms, 4×4×4 k-mesh): 13 s (bands at 31 k-points) and 21 s (bands at 74 k-points) on 16 vCPUs (AMD EPYC).", "BoltzTraP2, band interpolation and Boltzmann transport (15 atoms, 12 bands, 69 irreducible k-points): 4 s on 4 vCPUs (AMD EPYC).", "BoltzTraP2, band interpolation and search for valleys (15 atoms, 12 bands, 69 irreducible k-points): 2 s on 4 vCPUs (AMD EPYC).", "Together these used 9.5 vCPU-minutes."]}}